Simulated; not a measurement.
{"material": "amorphous Ga₀.₈Ba₀.₂O₁.₄ on 4H-SiC", "family": "amorphous insulators on GaN and silicon carbide", "design": {"channel": "4H-SiC", "host": "Ga", "guest": "Ba", "share": 0.2, "nitrogen": 0}, "what": "one periodic stack of amorphous Ga₀.₈Ba₀.₂O₁.₄ and 4H-SiC(0001), with two interfaces", "formula": "Ba9Ga36C120H24O75Si120", "method": "Quenched from the melt with the learned potential PET-MAD, and partly relaxed in r²SCAN with the channel's inner planes held. The barriers use this stack's line-up, HSE06 edges for the channel, and dielectric-dependent PBE0 edges for the vibrating glass. The channel is two mirrored halves, whose backs are capped with hydrogen and face each other across a gap.", "check_against_measurements": {"summary": "Barriers for holes were compared with 18 photoemission values from three groups, mostly of simple oxides on GaN. A change of insulator within one group's values was 0.63 eV off, against 1.03 eV for predicting no change, but among the metal oxides alone it was hardly better than predicting no change. Barriers for electrons failed the same check (1.6 eV off, no better than no change), and oxynitrides, the interface's own dipole and the other properties are unchecked.", "properties": {"barrier for holes": {"bar": "missed, with an error in a change of 0.63 eV, where 0.5 was allowed and predicting no change gives 1.03", "least_change_taken_as_resolved": "0.65 eV"}}, "failed": {"barrier for electrons": "an error in a change of 1.63 eV, against a bar of 0.50 and 1.60 for predicting no change"}}, "known_limit": "Against 12 measured cases on GaN and SiC, ten of this method's conduction edges were within about 0.8 eV, as often high as low. MgO's was about 3 eV too low, and that of an oxide of Al and Ti 1.5 eV too high. So a change in the barrier for electrons between insulators was no better than predicting none.", "caveats": ["By our own rule, a cell is partly crystallised if its cations' strongest Bragg peak is over half a perfect crystal's. Glassy ones have 0.15 to 0.4 of it, and some lie between.", "The hybrid's gaps of these glasses can miss those of real films by about 2 eV either way. Silica's is 9.9 eV against a measured 8.9 (Afanas'ev and Stesmans, 2000), and MgO's barriers on GaN are 2.3 eV for holes and 0.1 for electrons, against a measured 1.2 and 2.8 (Supardan and colleagues, 2019)."], "quench_ps": 13.8, "partly_crystallised": false, "strongest_bragg_peak_of_the_cations": 0.18, "barriers_ev": {"electrons": -0.518, "holes": 2.663}, "r2scan_gap_at_one_k_point_ev": 2.127, "largest_force_left_ev_angstrom": 0.079, "structure_from_learned_potential": {"lattice_angstrom": [[9.228, 5.328, 0.0], [-9.228, 5.328, 0.0], [0.0, 0.0, 46.961]], "sites_fractional": [["Si", 0.9987, 0.5021, 0.5835], ["Si", 0.1705, 0.8351, 0.5823], ["Si", 0.0018, 0.0052, 0.5826], ["Si", 0.1651, 0.337, 0.5834], ["Si", 0.3323, 0.6689, 0.5832], ["Si", 0.3363, 0.1745, 0.5847], ["Si", 0.5036, 0.503, 0.5823], ["Si", 0.6688, 0.8382, 0.5832], ["Si", 0.5018, 0.0027, 0.5846], ["Si", 0.6701, 0.3401, 0.5862], ["Si", 0.8348, 0.6703, 0.5831], ["Si", 0.8373, 0.1705, 0.5839], ["C", 0.1666, 0.6682, 0.5696], ["C", 0.3355, 0.005, 0.571], ["C", 0.1685, 0.1716, 0.5704], ["C", 0.334, 0.5024, 0.5705], ["C", 0.5003, 0.8357, 0.5704], ["C", 0.5025, 0.3359, 0.5702], ["C", 0.6698, 0.6713, 0.5697], ["C", 0.8348, 0.0032, 0.5698], ["C", 0.6684, 0.1701, 0.5717], ["C", 0.8344, 0.5047, 0.5704], ["C", 0.0027, 0.8364, 0.5704], ["C", 0.001, 0.3373, 0.5697], ["Si", 0.1664, 0.6667, 0.5297], ["Si", 0.3341, 0.0014, 0.5303], ["Si", 0.1672, 0.1678, 0.53], ["Si", 0.3331, 0.5002, 0.53], ["Si", 0.5001, 0.8339, 0.5301], ["Si", 0.5006, 0.3333, 0.5303], ["Si", 0.6674, 0.6673, 0.5297], ["Si", 0.8334, 0.0007, 0.5298], ["Si", 0.6667, 0.1674, 0.5309], ["Si", 0.833, 0.5005, 0.5302], ["Si", 0.0002, 0.8334, 0.5298], ["Si", 1.0, 0.3339, 0.5299], ["C", 0.1667, 0.5, 0.5166], ["C", 0.3333, 0.8333, 0.5166], ["C", 0.1667, 1.0, 0.5166], ["C", 0.3333, 0.3333, 0.5166], ["C", 0.5, 0.6667, 0.5166], ["C", 0.5, 0.1667, 0.5166], ["C", 0.6667, 0.5, 0.5166], ["C", 0.8333, 0.8333, 0.5166], ["C", 0.6667, 1.0, 0.5166], ["C", 0.8333, 0.3333, 0.5166], ["C", 0.0, 0.6667, 0.5166], ["C", 0.0, 0.1667, 0.5166], ["Si", 0.1667, 0.5, 0.4763], ["Si", 0.3333, 0.8333, 0.4763], ["Si", 0.1667, 1.0, 0.4763], ["Si", 0.3333, 0.3333, 0.4763], ["Si", 0.5, 0.6667, 0.4763], ["Si", 0.5, 0.1667, 0.4763], ["Si", 0.6667, 0.5, 0.4763], ["Si", 0.8333, 0.8333, 0.4763], ["Si", 0.6667, 1.0, 0.4763], ["Si", 0.8333, 0.3333, 0.4763], ["Si", 0.0, 0.6667, 0.4763], ["Si", 0.0, 0.1667, 0.4763], ["C", 0.1667, 0.6667, 0.4629], ["C", 0.3333, 0.0, 0.4629], ["C", 0.1667, 0.1667, 0.4629], ["C", 0.3333, 0.5, 0.4629], ["C", 0.5, 0.8333, 0.4629], ["C", 0.5, 0.3333, 0.4629], ["C", 0.6667, 0.6667, 0.4629], ["C", 0.8333, 0.0, 0.4629], ["C", 0.6667, 0.1667, 0.4629], ["C", 0.8333, 0.5, 0.4629], ["C", 0.0, 0.8333, 0.4629], ["C", 0.0, 0.3333, 0.4629], ["Si", 0.1667, 0.6667, 0.4227], ["Si", 0.3333, 0.0, 0.4227], ["Si", 0.1667, 0.1667, 0.4227], ["Si", 0.3333, 0.5, 0.4227], ["Si", 0.5, 0.8333, 0.4227], ["Si", 0.5, 0.3333, 0.4227], ["Si", 0.6667, 0.6667, 0.4227], ["Si", 0.8333, 0.0, 0.4227], ["Si", 0.6667, 0.1667, 0.4227], ["Si", 0.8333, 0.5, 0.4227], ["Si", 0.0, 0.8333, 0.4227], ["Si", 0.0, 0.3333, 0.4227], ["C", 1.0, 0.5, 0.4094], ["C", 0.1667, 0.8333, 0.4094], ["C", 0.0, 0.0, 0.4094], ["C", 0.1667, 0.3333, 0.4094], ["C", 0.3333, 0.6667, 0.4094], ["C", 0.3333, 0.1667, 0.4094], ["C", 0.5, 0.5, 0.4094], ["C", 0.6667, 0.8333, 0.4094], ["C", 0.5, 1.0, 0.4094], ["C", 0.6667, 0.3333, 0.4094], ["C", 0.8333, 0.6667, 0.4094], ["C", 0.8333, 0.1667, 0.4094], ["Si", 1.0, 0.5, 0.3691], ["Si", 0.1667, 0.8333, 0.3691], ["Si", 0.0, 0.0, 0.3691], ["Si", 0.1667, 0.3333, 0.3691], ["Si", 0.3333, 0.6667, 0.3691], ["Si", 0.3333, 0.1667, 0.3691], ["Si", 0.5, 0.5, 0.3691], ["Si", 0.6667, 0.8333, 0.3691], ["Si", 0.5, 1.0, 0.3691], ["Si", 0.6667, 0.3333, 0.3691], ["Si", 0.8333, 0.6667, 0.3691], ["Si", 0.8333, 0.1667, 0.3691], ["C", 0.1667, 0.6667, 0.3557], ["C", 0.3333, 0.0, 0.3557], ["C", 0.1667, 0.1667, 0.3557], ["C", 0.3333, 0.5, 0.3557], ["C", 0.5, 0.8333, 0.3557], ["C", 0.5, 0.3333, 0.3557], ["C", 0.6667, 0.6667, 0.3557], ["C", 0.8333, 0.0, 0.3557], ["C", 0.6667, 0.1667, 0.3557], ["C", 0.8333, 0.5, 0.3557], ["C", 0.0, 0.8333, 0.3557], ["C", 0.0, 0.3333, 0.3557], ["H", 0.1667, 0.6667, 0.3329], ["H", 0.3333, 0.0, 0.3329], ["H", 0.1667, 0.1667, 0.3329], ["H", 0.3333, 0.5, 0.3329], ["H", 0.5, 0.8333, 0.3329], ["H", 0.5, 0.3333, 0.3329], ["H", 0.6667, 0.6667, 0.3329], ["H", 0.8333, 0.0, 0.3329], ["H", 0.6667, 0.1667, 0.3329], ["H", 0.8333, 0.5, 0.3329], ["H", 0.0, 0.8333, 0.3329], ["H", 0.0, 0.3333, 0.3329], ["Si", 0.0004, 0.5017, 0.9995], ["Si", 0.1636, 0.8339, 0.0001], ["Si", 0.998, 0.0009, 0.9989], ["Si", 0.1654, 0.3332, 0.0009], ["Si", 0.3319, 0.6683, 0.0027], ["Si", 0.3314, 0.1674, 0.9986], ["Si", 0.4984, 0.5003, 0.9993], ["Si", 0.6669, 0.8303, 0.0009], ["Si", 0.4992, 0.0003, 0.0017], ["Si", 0.6697, 0.3368, 0.9981], ["Si", 0.8324, 0.6651, 0.999], ["Si", 0.8317, 0.1657, 0.9994], ["C", 0.1655, 0.668, 0.014], ["C", 0.3323, 0.0012, 0.0131], ["C", 0.1655, 0.1671, 0.0133], ["C", 0.3319, 0.5001, 0.0137], ["C", 0.5003, 0.8336, 0.0144], ["C", 0.5, 0.3336, 0.0119], ["C", 0.6657, 0.6641, 0.0132], ["C", 0.8324, 0.9998, 0.0135], ["C", 0.6661, 0.168, 0.0129], ["C", 0.8342, 0.5007, 0.0135], ["C", 0.9977, 0.8341, 0.0126], ["C", 0.9988, 0.3331, 0.0127], ["Si", 0.1659, 0.6669, 0.0539], ["Si", 0.3331, 0.0006, 0.0535], ["Si", 0.1664, 0.1665, 0.0534], ["Si", 0.3331, 0.4997, 0.0539], ["Si", 0.5003, 0.8336, 0.0543], ["Si", 0.5003, 0.3334, 0.0528], ["Si", 0.6667, 0.6659, 0.0534], ["Si", 0.8335, 0.0001, 0.0535], ["Si", 0.6667, 0.1674, 0.0534], ["Si", 0.8333, 0.5001, 0.0533], ["Si", 0.9993, 0.8334, 0.0531], ["Si", 0.9994, 0.333, 0.0533], ["C", 0.1667, 0.5, 0.0669], ["C", 0.3333, 0.8333, 0.0669], ["C", 0.1667, 1.0, 0.0669], ["C", 0.3333, 0.3333, 0.0669], ["C", 0.5, 0.6667, 0.0669], ["C", 0.5, 0.1667, 0.0669], ["C", 0.6667, 0.5, 0.0669], ["C", 0.8333, 0.8333, 0.0669], ["C", 0.6667, 1.0, 0.0669], ["C", 0.8333, 0.3333, 0.0669], ["C", 0.0, 0.6667, 0.0669], ["C", 0.0, 0.1667, 0.0669], ["Si", 0.1667, 0.5, 0.1072], ["Si", 0.3333, 0.8333, 0.1072], ["Si", 0.1667, 1.0, 0.1072], ["Si", 0.3333, 0.3333, 0.1072], ["Si", 0.5, 0.6667, 0.1072], ["Si", 0.5, 0.1667, 0.1072], ["Si", 0.6667, 0.5, 0.1072], ["Si", 0.8333, 0.8333, 0.1072], ["Si", 0.6667, 1.0, 0.1072], ["Si", 0.8333, 0.3333, 0.1072], ["Si", 0.0, 0.6667, 0.1072], ["Si", 0.0, 0.1667, 0.1072], ["C", 0.1667, 0.6667, 0.1207], ["C", 0.3333, 0.0, 0.1207], ["C", 0.1667, 0.1667, 0.1207], ["C", 0.3333, 0.5, 0.1207], ["C", 0.5, 0.8333, 0.1207], ["C", 0.5, 0.3333, 0.1207], ["C", 0.6667, 0.6667, 0.1207], ["C", 0.8333, 0.0, 0.1207], ["C", 0.6667, 0.1667, 0.1207], ["C", 0.8333, 0.5, 0.1207], ["C", 0.0, 0.8333, 0.1207], ["C", 0.0, 0.3333, 0.1207], ["Si", 0.1667, 0.6667, 0.1609], ["Si", 0.3333, 0.0, 0.1609], ["Si", 0.1667, 0.1667, 0.1609], ["Si", 0.3333, 0.5, 0.1609], ["Si", 0.5, 0.8333, 0.1609], ["Si", 0.5, 0.3333, 0.1609], ["Si", 0.6667, 0.6667, 0.1609], ["Si", 0.8333, 0.0, 0.1609], ["Si", 0.6667, 0.1667, 0.1609], ["Si", 0.8333, 0.5, 0.1609], ["Si", 0.0, 0.8333, 0.1609], ["Si", 0.0, 0.3333, 0.1609], ["C", 1.0, 0.5, 0.1741], ["C", 0.1667, 0.8333, 0.1741], ["C", 0.0, 0.0, 0.1741], ["C", 0.1667, 0.3333, 0.1741], ["C", 0.3333, 0.6667, 0.1741], ["C", 0.3333, 0.1667, 0.1741], ["C", 0.5, 0.5, 0.1741], ["C", 0.6667, 0.8333, 0.1741], ["C", 0.5, 1.0, 0.1741], ["C", 0.6667, 0.3333, 0.1741], ["C", 0.8333, 0.6667, 0.1741], ["C", 0.8333, 0.1667, 0.1741], ["Si", 1.0, 0.5, 0.2145], ["Si", 0.1667, 0.8333, 0.2145], ["Si", 0.0, 0.0, 0.2145], ["Si", 0.1667, 0.3333, 0.2145], ["Si", 0.3333, 0.6667, 0.2145], ["Si", 0.3333, 0.1667, 0.2145], ["Si", 0.5, 0.5, 0.2145], ["Si", 0.6667, 0.8333, 0.2145], ["Si", 0.5, 1.0, 0.2145], ["Si", 0.6667, 0.3333, 0.2145], ["Si", 0.8333, 0.6667, 0.2145], ["Si", 0.8333, 0.1667, 0.2145], ["C", 0.1667, 0.6667, 0.2279], ["C", 0.3333, 0.0, 0.2279], ["C", 0.1667, 0.1667, 0.2279], ["C", 0.3333, 0.5, 0.2279], ["C", 0.5, 0.8333, 0.2279], ["C", 0.5, 0.3333, 0.2279], ["C", 0.6667, 0.6667, 0.2279], ["C", 0.8333, 0.0, 0.2279], ["C", 0.6667, 0.1667, 0.2279], ["C", 0.8333, 0.5, 0.2279], ["C", 0.0, 0.8333, 0.2279], ["C", 0.0, 0.3333, 0.2279], ["H", 0.1667, 0.6667, 0.2507], ["H", 0.3333, 0.0, 0.2507], ["H", 0.1667, 0.1667, 0.2507], ["H", 0.3333, 0.5, 0.2507], ["H", 0.5, 0.8333, 0.2507], ["H", 0.5, 0.3333, 0.2507], ["H", 0.6667, 0.6667, 0.2507], ["H", 0.8333, 0.0, 0.2507], ["H", 0.6667, 0.1667, 0.2507], ["H", 0.8333, 0.5, 0.2507], ["H", 0.0, 0.8333, 0.2507], ["H", 0.0, 0.3333, 0.2507], ["Ga", 0.3089, 0.6949, 0.7432], ["Ga", 0.3236, 0.8299, 0.95], ["O", 0.7369, 0.5207, 0.8431], ["O", 0.2512, 0.0951, 0.7211], ["O", 0.3368, 0.1876, 0.6195], ["O", 0.1935, 0.5068, 0.7544], ["Ga", 0.0476, 0.4854, 0.8404], ["O", 0.6644, 0.8293, 0.9663], ["O", 0.5826, 0.3755, 0.8864], ["O", 0.036, 0.0364, 0.7935], ["O", 0.8973, 0.1605, 0.8826], ["O", 0.1759, 0.3387, 0.9645], ["Ga", 0.5345, 0.429, 0.8526], ["Ga", 0.6695, 0.9907, 0.9511], ["Ga", 0.2106, 0.1941, 0.8134], ["O", 0.9241, 0.4654, 0.8095], ["O", 0.4494, 0.6707, 0.7218], ["O", 0.8665, 0.5626, 0.91], ["Ba", 0.86, 0.0179, 0.6642], ["Ga", 0.7784, 0.1722, 0.8502], ["O", 0.8468, 0.8751, 0.8768], ["Ga", 0.188, 0.0083, 0.6858], ["O", 0.6803, 0.3559, 0.6199], ["Ga", 0.3251, 0.5105, 0.9486], ["O", 0.2215, 0.604, 0.8169], ["O", 0.8764, 0.5586, 0.7264], ["Ga", 0.1611, 0.1651, 0.9473], ["Ga", 0.8956, 0.8419, 0.7808], ["Ba", 0.8976, 0.5566, 0.6686], ["O", 0.0624, 0.6868, 0.8464], ["Ga", 0.1289, 0.0797, 0.7513], ["O", 0.8446, 0.0774, 0.8242], ["Ga", 0.8989, 0.634, 0.8206], ["O", 0.6412, 0.195, 0.8273], ["O", 0.8769, 0.3685, 0.8627], ["O", 0.6462, 0.2725, 0.7162], ["O", 0.9391, 0.6908, 0.7825], ["O", 0.0324, 0.1813, 0.7482], ["O", 0.0035, 0.5061, 0.9649], ["Ga", 0.022, 0.8562, 0.6335], ["O", 0.829, 0.6556, 0.9643], ["O", 0.6693, 0.9341, 0.7094], ["O", 0.4646, 0.8322, 0.7649], ["O", 0.3685, 0.0124, 0.8685], ["Ba", 0.6529, 0.6374, 0.9198], ["O", 0.1093, 0.4817, 0.6678], ["O", 0.3638, 0.4538, 0.6626], ["O", 0.3287, 0.6695, 0.9668], ["O", 0.3233, 0.9718, 0.6697], ["O", 0.319, 0.6758, 0.618], ["Ga", 0.4426, 0.1078, 0.8352], ["Ba", 0.1125, 0.8917, 0.8959], ["O", 0.6295, 0.9897, 0.8637], ["Ga", 0.6843, 0.4306, 0.7365], ["O", 0.6356, 0.3601, 0.7766], ["O", 0.3018, 0.2063, 0.7764], ["Ga", 0.85, 0.505, 0.9474], ["Ga", 0.4554, 0.9167, 0.8853], ["Ga", 0.0169, 0.7193, 0.7455], ["O", 0.4051, 0.2642, 0.8301], ["O", 0.6699, 0.7153, 0.6718], ["Ga", 0.342, 0.859, 0.6419], ["Ga", 0.9766, 0.3422, 0.6403], ["O", 0.8573, 0.1739, 0.6181], ["Ga", 0.2688, 0.2815, 0.6422], ["O", 0.8393, 0.6892, 0.6199], ["Ga", 0.2424, 0.4857, 0.7906], ["O", 0.4935, 0.5733, 0.8578], ["Ba", 0.9143, 0.3137, 0.7238], ["Ba", 0.57, 0.7839, 0.8174], ["O", 0.4833, 0.5079, 0.9646], ["Ga", 0.6133, 0.8347, 0.7436], ["Ga", 0.4737, 0.3927, 0.7762], ["O", 0.4919, 0.9931, 0.6195], ["O", 0.3156, 0.8422, 0.9131], ["Ga", 0.3381, 0.5704, 0.8747], ["O", 0.3166, 0.1649, 0.9641], ["O", 0.6742, 0.8364, 0.618], ["O", 0.2016, 0.7785, 0.7347], ["O", 0.533, 0.4637, 0.7398], ["O", 0.1593, 0.1559, 0.6705], ["O", 0.0069, 0.0021, 0.6176], ["O", 0.1703, 0.8335, 0.9654], ["Ga", 0.5454, 0.7658, 0.6888], ["O", 0.4267, 0.5121, 0.795], ["O", 0.5127, 0.5116, 0.6168], ["Ga", 0.9477, 0.1629, 0.7862], ["O", 0.8466, 0.2613, 0.6701], ["O", 0.7303, 0.8423, 0.7715], ["O", 0.8514, 0.7947, 0.8209], ["O", 0.1128, 0.1113, 0.8497], ["O", 0.1186, 0.3066, 0.8062], ["O", 0.6864, 0.35, 0.9637], ["Ga", 0.2871, 0.5657, 0.6514], ["Ga", 0.9227, 0.9663, 0.8402], ["O", 0.8204, 0.155, 0.9646], ["O", 0.6173, 0.9197, 0.9154], ["Ga", 0.2551, 0.7825, 0.8327], ["O", 0.1589, 0.3399, 0.6191], ["O", 0.9958, 0.8836, 0.7446], ["O", 0.1678, 0.8289, 0.6184], ["O", 0.1567, 0.4186, 0.8647], ["O", 0.0035, 0.0133, 0.9642], ["O", 0.015, 0.8468, 0.6718], ["O", 0.3977, 0.7548, 0.6671], ["Ba", 0.2919, 0.3757, 0.7141], ["O", 0.8056, 0.205, 0.7744], ["Ga", 0.0928, 0.2302, 0.8788], ["Ga", 0.7601, 0.9733, 0.889], ["Ga", 0.7752, 0.4502, 0.8783], ["O", 0.3444, 0.9468, 0.8114], ["O", 0.3616, 0.748, 0.862], ["Ga", 0.6494, 0.6694, 0.6348], ["Ga", 0.7541, 0.312, 0.7973], ["Ba", 0.577, 0.1957, 0.6618], ["O", 0.1567, 0.1697, 0.909], ["Ba", 0.4455, 0.061, 0.7511], ["O", 0.3692, 0.5557, 0.9124], ["O", 0.4977, 0.9828, 0.966], ["O", 0.9945, 0.4964, 0.6181]]}, "structure_after_r2scan": {"lattice_angstrom": [[9.228, 5.328, 0.0], [-9.228, 5.328, 0.0], [0.0, 0.0, 46.961]], "sites_fractional": [["Si", 0.9977, 0.4997, 0.5835], ["Si", 0.17, 0.8329, 0.5821], ["Si", 0.0009, 0.0029, 0.5826], ["Si", 0.1643, 0.3344, 0.5832], ["Si", 0.3312, 0.6664, 0.5832], ["Si", 0.3354, 0.1718, 0.5845], ["Si", 0.5016, 0.5007, 0.5823], ["Si", 0.668, 0.8361, 0.5832], ["Si", 0.501, 0.0004, 0.5845], ["Si", 0.6691, 0.3381, 0.5861], ["Si", 0.8338, 0.6676, 0.5828], ["Si", 0.8364, 0.1681, 0.5837], ["C", 0.1659, 0.666, 0.5697], ["C", 0.335, 0.003, 0.571], ["C", 0.1676, 0.1693, 0.5703], ["C", 0.3328, 0.5003, 0.5705], ["C", 0.4996, 0.8335, 0.5705], ["C", 0.5017, 0.3343, 0.5703], ["C", 0.6685, 0.669, 0.5698], ["C", 0.834, 0.0011, 0.5698], ["C", 0.6677, 0.1683, 0.5718], ["C", 0.8336, 0.5024, 0.5704], ["C", 0.002, 0.8344, 0.5704], ["C", 0.0003, 0.3353, 0.5697], ["Si", 0.1663, 0.6662, 0.5297], ["Si", 0.3341, 0.001, 0.5303], ["Si", 0.167, 0.1674, 0.53], ["Si", 0.3328, 0.4998, 0.53], ["Si", 0.5, 0.8335, 0.5302], ["Si", 0.5004, 0.333, 0.5303], ["Si", 0.6672, 0.6668, 0.5297], ["Si", 0.8332, 0.0003, 0.5299], ["Si", 0.6666, 0.167, 0.5309], ["Si", 0.8329, 0.5001, 0.5302], ["Si", 0.0002, 0.8331, 0.5298], ["Si", 1.0, 0.3336, 0.5299], ["C", 0.1667, 0.5, 0.5166], ["C", 0.3333, 0.8333, 0.5166], ["C", 0.1667, 1.0, 0.5166], ["C", 0.3333, 0.3333, 0.5166], ["C", 0.5, 0.6667, 0.5166], ["C", 0.5, 0.1667, 0.5166], ["C", 0.6667, 0.5, 0.5166], ["C", 0.8333, 0.8333, 0.5166], ["C", 0.6667, 1.0, 0.5166], ["C", 0.8333, 0.3333, 0.5166], ["C", 0.0, 0.6667, 0.5166], ["C", 0.0, 0.1667, 0.5166], ["Si", 0.1667, 0.5, 0.4763], ["Si", 0.3333, 0.8333, 0.4763], ["Si", 0.1667, 1.0, 0.4763], ["Si", 0.3333, 0.3333, 0.4763], ["Si", 0.5, 0.6667, 0.4763], ["Si", 0.5, 0.1667, 0.4763], ["Si", 0.6667, 0.5, 0.4763], ["Si", 0.8333, 0.8333, 0.4763], ["Si", 0.6667, 1.0, 0.4763], ["Si", 0.8333, 0.3333, 0.4763], ["Si", 0.0, 0.6667, 0.4763], ["Si", 0.0, 0.1667, 0.4763], ["C", 0.1667, 0.6667, 0.4629], ["C", 0.3333, 0.0, 0.4629], ["C", 0.1667, 0.1667, 0.4629], ["C", 0.3333, 0.5, 0.4629], ["C", 0.5, 0.8333, 0.4629], ["C", 0.5, 0.3333, 0.4629], ["C", 0.6667, 0.6667, 0.4629], ["C", 0.8333, 0.0, 0.4629], ["C", 0.6667, 0.1667, 0.4629], ["C", 0.8333, 0.5, 0.4629], ["C", 0.0, 0.8333, 0.4629], ["C", 0.0, 0.3333, 0.4629], ["Si", 0.1667, 0.6667, 0.4227], ["Si", 0.3333, 0.0, 0.4227], ["Si", 0.1667, 0.1667, 0.4227], ["Si", 0.3333, 0.5, 0.4227], ["Si", 0.5, 0.8333, 0.4227], ["Si", 0.5, 0.3333, 0.4227], ["Si", 0.6667, 0.6667, 0.4227], ["Si", 0.8333, 0.0, 0.4227], ["Si", 0.6667, 0.1667, 0.4227], ["Si", 0.8333, 0.5, 0.4227], ["Si", 0.0, 0.8333, 0.4227], ["Si", 0.0, 0.3333, 0.4227], ["C", 1.0, 0.5, 0.4094], ["C", 0.1667, 0.8333, 0.4094], ["C", 0.0, 0.0, 0.4094], ["C", 0.1667, 0.3333, 0.4094], ["C", 0.3333, 0.6667, 0.4094], ["C", 0.3333, 0.1667, 0.4094], ["C", 0.5, 0.5, 0.4094], ["C", 0.6667, 0.8333, 0.4094], ["C", 0.5, 1.0, 0.4094], ["C", 0.6667, 0.3333, 0.4094], ["C", 0.8333, 0.6667, 0.4094], ["C", 0.8333, 0.1667, 0.4094], ["Si", 1.0, 0.5, 0.3691], ["Si", 0.1667, 0.8333, 0.3691], ["Si", 0.0, 0.0, 0.3691], ["Si", 0.1667, 0.3333, 0.3691], ["Si", 0.3333, 0.6667, 0.3691], ["Si", 0.3333, 0.1667, 0.3691], ["Si", 0.5, 0.5, 0.3691], ["Si", 0.6667, 0.8333, 0.3691], ["Si", 0.5, 1.0, 0.3691], ["Si", 0.6667, 0.3333, 0.3691], ["Si", 0.8333, 0.6667, 0.3691], ["Si", 0.8333, 0.1667, 0.3691], ["C", 0.1667, 0.6667, 0.3557], ["C", 0.3333, 0.0, 0.3557], ["C", 0.1667, 0.1667, 0.3557], ["C", 0.3333, 0.5, 0.3557], ["C", 0.5, 0.8333, 0.3557], ["C", 0.5, 0.3333, 0.3557], ["C", 0.6667, 0.6667, 0.3557], ["C", 0.8333, 0.0, 0.3557], ["C", 0.6667, 0.1667, 0.3557], ["C", 0.8333, 0.5, 0.3557], ["C", 0.0, 0.8333, 0.3557], ["C", 0.0, 0.3333, 0.3557], ["H", 0.1667, 0.6667, 0.3329], ["H", 0.3333, 0.0, 0.3329], ["H", 0.1667, 0.1667, 0.3329], ["H", 0.3333, 0.5, 0.3329], ["H", 0.5, 0.8333, 0.3329], ["H", 0.5, 0.3333, 0.3329], ["H", 0.6667, 0.6667, 0.3329], ["H", 0.8333, 0.0, 0.3329], ["H", 0.6667, 0.1667, 0.3329], ["H", 0.8333, 0.5, 0.3329], ["H", 0.0, 0.8333, 0.3329], ["H", 0.0, 0.3333, 0.3329], ["Si", 0.0007, 0.4999, 0.9998], ["Si", 0.1636, 0.8328, 0.9999], ["Si", 0.9977, 0.9992, 0.9991], ["Si", 0.1646, 0.3311, 0.001], ["Si", 0.3317, 0.6662, 0.0029], ["Si", 0.3319, 0.1663, 0.9988], ["Si", 0.4982, 0.4988, 0.9997], ["Si", 0.6667, 0.8289, 0.0008], ["Si", 0.4985, 0.9988, 0.0017], ["Si", 0.6687, 0.3348, 0.9984], ["Si", 0.8323, 0.6632, 0.9988], ["Si", 0.8309, 0.164, 0.9994], ["C", 0.1655, 0.667, 0.014], ["C", 0.332, 0.9999, 0.0131], ["C", 0.1654, 0.1656, 0.0133], ["C", 0.3314, 0.4984, 0.0138], ["C", 0.5001, 0.8321, 0.0143], ["C", 0.5, 0.3325, 0.0121], ["C", 0.666, 0.6631, 0.0131], ["C", 0.8322, 0.9985, 0.0134], ["C", 0.6655, 0.1666, 0.0129], ["C", 0.834, 0.4992, 0.0134], ["C", 0.9973, 0.8323, 0.0124], ["C", 0.9983, 0.3313, 0.0127], ["Si", 0.1658, 0.6667, 0.0539], ["Si", 0.3331, 0.0003, 0.0535], ["Si", 0.1663, 0.1663, 0.0535], ["Si", 0.3329, 0.4993, 0.054], ["Si", 0.5002, 0.8333, 0.0542], ["Si", 0.5003, 0.3332, 0.0529], ["Si", 0.6669, 0.6657, 0.0534], ["Si", 0.8334, 0.9998, 0.0534], ["Si", 0.6665, 0.167, 0.0533], ["Si", 0.8333, 0.4999, 0.0533], ["Si", 0.9992, 0.8329, 0.0531], ["Si", 0.9992, 0.3325, 0.0534], ["C", 0.1667, 0.5, 0.0669], ["C", 0.3333, 0.8333, 0.0669], ["C", 0.1667, 1.0, 0.0669], ["C", 0.3333, 0.3333, 0.0669], ["C", 0.5, 0.6667, 0.0669], ["C", 0.5, 0.1667, 0.0669], ["C", 0.6667, 0.5, 0.0669], ["C", 0.8333, 0.8333, 0.0669], ["C", 0.6667, 1.0, 0.0669], ["C", 0.8333, 0.3333, 0.0669], ["C", 0.0, 0.6667, 0.0669], ["C", 0.0, 0.1667, 0.0669], ["Si", 0.1667, 0.5, 0.1072], ["Si", 0.3333, 0.8333, 0.1072], ["Si", 0.1667, 1.0, 0.1072], ["Si", 0.3333, 0.3333, 0.1072], ["Si", 0.5, 0.6667, 0.1072], ["Si", 0.5, 0.1667, 0.1072], ["Si", 0.6667, 0.5, 0.1072], ["Si", 0.8333, 0.8333, 0.1072], ["Si", 0.6667, 1.0, 0.1072], ["Si", 0.8333, 0.3333, 0.1072], ["Si", 0.0, 0.6667, 0.1072], ["Si", 0.0, 0.1667, 0.1072], ["C", 0.1667, 0.6667, 0.1207], ["C", 0.3333, 0.0, 0.1207], ["C", 0.1667, 0.1667, 0.1207], ["C", 0.3333, 0.5, 0.1207], ["C", 0.5, 0.8333, 0.1207], ["C", 0.5, 0.3333, 0.1207], ["C", 0.6667, 0.6667, 0.1207], ["C", 0.8333, 0.0, 0.1207], ["C", 0.6667, 0.1667, 0.1207], ["C", 0.8333, 0.5, 0.1207], ["C", 0.0, 0.8333, 0.1207], ["C", 0.0, 0.3333, 0.1207], ["Si", 0.1667, 0.6667, 0.1609], ["Si", 0.3333, 0.0, 0.1609], ["Si", 0.1667, 0.1667, 0.1609], ["Si", 0.3333, 0.5, 0.1609], ["Si", 0.5, 0.8333, 0.1609], ["Si", 0.5, 0.3333, 0.1609], ["Si", 0.6667, 0.6667, 0.1609], ["Si", 0.8333, 0.0, 0.1609], ["Si", 0.6667, 0.1667, 0.1609], ["Si", 0.8333, 0.5, 0.1609], ["Si", 0.0, 0.8333, 0.1609], ["Si", 0.0, 0.3333, 0.1609], ["C", 1.0, 0.5, 0.1741], ["C", 0.1667, 0.8333, 0.1741], ["C", 0.0, 0.0, 0.1741], ["C", 0.1667, 0.3333, 0.1741], ["C", 0.3333, 0.6667, 0.1741], ["C", 0.3333, 0.1667, 0.1741], ["C", 0.5, 0.5, 0.1741], ["C", 0.6667, 0.8333, 0.1741], ["C", 0.5, 1.0, 0.1741], ["C", 0.6667, 0.3333, 0.1741], ["C", 0.8333, 0.6667, 0.1741], ["C", 0.8333, 0.1667, 0.1741], ["Si", 1.0, 0.5, 0.2145], ["Si", 0.1667, 0.8333, 0.2145], ["Si", 0.0, 0.0, 0.2145], ["Si", 0.1667, 0.3333, 0.2145], ["Si", 0.3333, 0.6667, 0.2145], ["Si", 0.3333, 0.1667, 0.2145], ["Si", 0.5, 0.5, 0.2145], ["Si", 0.6667, 0.8333, 0.2145], ["Si", 0.5, 1.0, 0.2145], ["Si", 0.6667, 0.3333, 0.2145], ["Si", 0.8333, 0.6667, 0.2145], ["Si", 0.8333, 0.1667, 0.2145], ["C", 0.1667, 0.6667, 0.2279], ["C", 0.3333, 0.0, 0.2279], ["C", 0.1667, 0.1667, 0.2279], ["C", 0.3333, 0.5, 0.2279], ["C", 0.5, 0.8333, 0.2279], ["C", 0.5, 0.3333, 0.2279], ["C", 0.6667, 0.6667, 0.2279], ["C", 0.8333, 0.0, 0.2279], ["C", 0.6667, 0.1667, 0.2279], ["C", 0.8333, 0.5, 0.2279], ["C", 0.0, 0.8333, 0.2279], ["C", 0.0, 0.3333, 0.2279], ["H", 0.1667, 0.6667, 0.2507], ["H", 0.3333, 0.0, 0.2507], ["H", 0.1667, 0.1667, 0.2507], ["H", 0.3333, 0.5, 0.2507], ["H", 0.5, 0.8333, 0.2507], ["H", 0.5, 0.3333, 0.2507], ["H", 0.6667, 0.6667, 0.2507], ["H", 0.8333, 0.0, 0.2507], ["H", 0.6667, 0.1667, 0.2507], ["H", 0.8333, 0.5, 0.2507], ["H", 0.0, 0.8333, 0.2507], ["H", 0.0, 0.3333, 0.2507], ["Ga", 0.3084, 0.6721, 0.7445], ["Ga", 0.3234, 0.8247, 0.9505], ["O", 0.7303, 0.4958, 0.8434], ["O", 0.2456, 0.0751, 0.7207], ["O", 0.3353, 0.1817, 0.6194], ["O", 0.1933, 0.4835, 0.755], ["Ga", 0.0392, 0.4587, 0.8413], ["O", 0.6642, 0.8273, 0.9661], ["O", 0.5763, 0.3517, 0.8868], ["O", 0.0348, 0.012, 0.7929], ["O", 0.894, 0.1336, 0.882], ["O", 0.1749, 0.335, 0.9645], ["Ga", 0.528, 0.4042, 0.8531], ["Ga", 0.6677, 0.9878, 0.9515], ["Ga", 0.2062, 0.1664, 0.8136], ["O", 0.9172, 0.4365, 0.8102], ["O", 0.4494, 0.6529, 0.7221], ["O", 0.8615, 0.5432, 0.91], ["Ba", 0.8545, 0.0089, 0.6627], ["Ga", 0.7722, 0.1437, 0.8501], ["O", 0.8389, 0.8493, 0.8782], ["Ga", 0.1864, 0.9963, 0.6849], ["O", 0.6783, 0.3534, 0.6201], ["Ga", 0.3241, 0.5066, 0.9491], ["O", 0.2153, 0.5765, 0.8174], ["O", 0.8719, 0.5326, 0.7266], ["Ga", 0.1628, 0.1621, 0.948], ["Ga", 0.8943, 0.8171, 0.7816], ["Ba", 0.8963, 0.5511, 0.6681], ["O", 0.055, 0.6563, 0.8469], ["Ga", 0.1236, 0.0551, 0.7513], ["O", 0.8421, 0.0513, 0.8243], ["Ga", 0.8931, 0.6067, 0.8212], ["O", 0.6343, 0.1654, 0.8272], ["O", 0.8668, 0.3399, 0.8634], ["O", 0.6383, 0.245, 0.7168], ["O", 0.9309, 0.6613, 0.7829], ["O", 0.0274, 0.1568, 0.7481], ["O", 0.0055, 0.5031, 0.9651], ["Ga", 0.0211, 0.8509, 0.6327], ["O", 0.8293, 0.6503, 0.9639], ["O", 0.6694, 0.9182, 0.7105], ["O", 0.4639, 0.8111, 0.7659], ["O", 0.3737, 0.001, 0.8708], ["Ba", 0.6474, 0.6122, 0.9204], ["O", 0.1091, 0.4757, 0.6673], ["O", 0.3595, 0.4417, 0.6634], ["O", 0.3286, 0.6653, 0.9669], ["O", 0.3225, 0.9589, 0.6695], ["O", 0.3167, 0.6701, 0.6182], ["Ga", 0.4371, 0.0831, 0.8363], ["Ba", 0.1128, 0.8784, 0.8987], ["O", 0.6244, 0.9597, 0.8632], ["Ga", 0.6803, 0.4052, 0.7369], ["O", 0.6322, 0.3351, 0.7769], ["O", 0.2986, 0.1809, 0.7765], ["Ga", 0.8501, 0.4968, 0.9481], ["Ga", 0.4524, 0.8957, 0.8862], ["Ga", 0.0123, 0.6918, 0.7462], ["O", 0.4002, 0.2392, 0.8304], ["O", 0.6704, 0.7049, 0.6715], ["Ga", 0.3421, 0.8483, 0.6413], ["Ga", 0.9768, 0.3383, 0.6398], ["O", 0.8568, 0.1701, 0.618], ["Ga", 0.265, 0.2726, 0.6419], ["O", 0.8384, 0.6854, 0.6196], ["Ga", 0.239, 0.4597, 0.7913], ["O", 0.4847, 0.5471, 0.8577], ["Ba", 0.9043, 0.285, 0.723], ["Ba", 0.5664, 0.7585, 0.8177], ["O", 0.4825, 0.5051, 0.9649], ["Ga", 0.6128, 0.8148, 0.7444], ["Ga", 0.4697, 0.3665, 0.7764], ["O", 0.491, 0.988, 0.6194], ["O", 0.3095, 0.8172, 0.9134], ["Ga", 0.3319, 0.5483, 0.875], ["O", 0.3193, 0.1644, 0.9643], ["O", 0.6741, 0.8331, 0.6181], ["O", 0.1987, 0.7533, 0.7363], ["O", 0.5289, 0.4379, 0.7399], ["O", 0.1584, 0.1457, 0.6705], ["O", 0.006, 0.9981, 0.6176], ["O", 0.1712, 0.8329, 0.9651], ["Ga", 0.5452, 0.7514, 0.6893], ["O", 0.4238, 0.4871, 0.7951], ["O", 0.5079, 0.5098, 0.6169], ["Ga", 0.9447, 0.1377, 0.7862], ["O", 0.8459, 0.2547, 0.6697], ["O", 0.7281, 0.8155, 0.7719], ["O", 0.8545, 0.7731, 0.8219], ["O", 0.1083, 0.0861, 0.8501], ["O", 0.1158, 0.2798, 0.8063], ["O", 0.6837, 0.346, 0.9638], ["Ga", 0.2881, 0.5575, 0.6514], ["Ga", 0.9171, 0.9409, 0.842], ["O", 0.8187, 0.1529, 0.9645], ["O", 0.6124, 0.9168, 0.9156], ["Ga", 0.247, 0.7533, 0.8331], ["O", 0.1581, 0.3353, 0.6191], ["O", 0.9943, 0.8573, 0.7454], ["O", 0.1675, 0.8252, 0.6182], ["O", 0.1504, 0.3955, 0.8652], ["O", 0.0041, 0.0112, 0.9644], ["O", 0.0131, 0.8376, 0.671], ["O", 0.4019, 0.7468, 0.6672], ["Ba", 0.2889, 0.3571, 0.7144], ["O", 0.8017, 0.1785, 0.7748], ["Ga", 0.0898, 0.208, 0.879], ["Ga", 0.753, 0.9497, 0.8899], ["Ga", 0.7692, 0.4264, 0.879], ["O", 0.3318, 0.9211, 0.8132], ["O", 0.356, 0.7261, 0.8625], ["Ga", 0.6509, 0.6654, 0.6341], ["Ga", 0.7479, 0.2837, 0.7975], ["Ba", 0.5759, 0.1875, 0.6608], ["O", 0.1567, 0.1554, 0.9095], ["Ba", 0.4386, 0.0364, 0.75], ["O", 0.3674, 0.5394, 0.9125], ["O", 0.496, 0.9806, 0.9658], ["O", 0.9919, 0.4926, 0.6181]]}, "definitions": "The barrier for holes is the channel's valence edge less the insulator's, and that for electrons is the insulator's conduction edge less the channel's. By our own rule, the glass's valence edge passes over one filled level for every 20 anions, which in oxides usually puts it 0.2 to 0.7 eV under the highest, and with nitrogen can put it further. Its conduction edge passes over up to as many empty levels that are spread over fewer than ten atoms.", "run_times": ["r²SCAN and HSE06 on the channel's crystal (8 atoms): 8 s on 16 vCPUs (Intel Xeon).", "melt, quench and vibrations of the glass with PET-MAD, 6 runs (120 atoms): 3,152 to 3,788 s each on 4 vCPUs (AMD EPYC).", "r²SCAN relaxation of the glass in the DFT code, 6 runs (120 atoms): 149 to 359 s each on 16 vCPUs (AMD EPYC, Intel Xeon).", "levels of the glass in the DFT code, once with HSE06 and twice with dielectric-dependent PBE0, 6 runs (120 atoms): 638 to 906 s each on 16 vCPUs (AMD EPYC, Intel Xeon).", "melt and quench of the insulator on the channel with PET-MAD, 10 runs (288 atoms): 1,156 to 4,419 s each on 16 vCPUs (AMD EPYC).", "r²SCAN relaxation of the stack in the DFT code, 10 runs (384 atoms): 206 to 822 s each on 16 vCPUs (Intel Xeon)."]}